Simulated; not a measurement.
{"formula": "AgCuHgSiS4", "space_group": "I-4", "property": "point defect", "of": {"defect": "Eu on Hg's site"}, "method": {"name": "HSE06 supercell at one k-point, with the atoms held where r²SCAN left them after a search in PBEsol, and corrected for its size", "program": "VASP 6.6.1, with our DFT code for the band gap and the permittivities, and pydefect 0.10.1 for the correction", "known_error": "Levels of a 4f shell weren't checked against measurement, but in r²SCAN Eu's lay 1.1 and 2.9 eV nearer the valence band, in two crystals, than an empirical model of spectra puts them."}, "notes": ["Charges from +1 to −1 were calculated, in a supercell of 48 atoms whose images lie 10.3 Å apart. There, at one mean-value k-point, away from Γ, VASP relaxed eight defect structures with PBEsol, and then, with r²SCAN, the best at each charge that the defect held. A relaxation stops, often at its first step in the second functional, once it is predicted to gain under 4 meV more in the first or 8 meV in the second, and that gain is counted. One that runs out of steps may have up to 50 meV left. The size correction (after Kumagai and Oba) uses a static permittivity of 10.4 to 15.5 by axis.", "Each charge's spin was set by Hund's rule.", "The remaining notes are on the crystal's structure and ground state.", "r²SCAN puts Cu's and Ag's filled d levels too high, so such a compound's gap is typically 0.6 to 1.1 eV too narrow, and can close."], "caution": "Some of these results are doubtful; see the notes after them.", "values": {"stable_charges": null, "transition_levels": null}, "structure": {"cell": {"a": 5.574, "c": 10.657}, "sites": [["Ag", "2a", 0, 0, 0], ["Cu", "2b", 0, 0, 0.5], ["Hg", "2c", 0, 0.5, 0.25], ["Si", "2d", 0, 0.5, 0.75], ["S", "8g", 0.197, 0.2662, 0.6277]], "relaxed_in": "r²SCAN", "starting_structure": "a calculated one from the Open Quantum Materials Database"}, "ground_state": {"method": "r²SCAN", "program": "our DFT code", "energy_above_hull_meV_per_atom": 7, "magnetic_order": "none"}, "notes_on_the_results": {"notes": ["VASP then ran HSE06 on three of the defect's structures and on the perfect cell, with the atoms held. Those are the states that were stable in r²SCAN or might become so, with any other spin that lay lowest in PBEsol but that neither of the two could hold, and the hybrid hasn't tested any other charge. The valence-band top is the perfect cell's highest level, moved by r²SCAN's step from its k-point to the true top, and the gap of 1.5 eV is HSE06's by our DFT code. These values leave out spin–orbit coupling, which narrows the ground state's gap by 0.03 eV.", "Its levels in HSE06 aren't settled, since not every run finished soundly.", "Counting from the valence-band top, the study from r²SCAN's energies, in the same gap, has (+1/0) at 0.71 eV.", "These further numbers aren't settled. By HSE06's own states, at 0 and −1, the charge is 0 throughout the gap."]}, "run_times": {"this_property": ["Our DFT code, r²SCAN single point (8 atoms, 4×4×4 k-mesh): 6 s on 4 vCPUs (AMD EPYC).", "Our DFT code, HSE06 single point with band energies (8 atoms, 5×5×5 k-mesh, bands at 2 k-points): 60 s on 16 vCPUs (AMD EPYC).", "Our DFT code, r²SCAN single point with band energies (8 atoms, 128 k-points, bands at 4 k-points): 11 s on 4 vCPUs (AMD EPYC).", "Our DFT code, r²SCAN DFPT Γ-point phonons, permittivity and Born charges with their ground state (8 atoms, 245 k-points, 980-point k-mesh for the density and further k-points of its own for the field's response): 62 s on 16 vCPUs (AMD EPYC).", "pydefect, finite-size charge corrections, 9 runs: 2 to 3 s each on 4 vCPUs, summing to 22 s.", "Its runs, timed or not, include those on the perfect crystal, and the semilocal search for the defect's structures."]}}